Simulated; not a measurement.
{"formula": "Cr2O3", "space_group": "Pbcn", "property": "altermagnetism and spin splitting", "method": {"name": "r²SCAN+U (U = 1 eV on Cr)", "program": "dft", "known_error": "Its classing of a given order agreed with a second analysis for all 137 antiferromagnets in our tests, so it is as sure as the calculated order and structure."}, "notes": ["The remaining notes are on the crystal's structure and ground state.", "In our tests on oxides, the gap in r²SCAN with a U missed measured ones by 0.5 eV on average, and was about as often too wide as too narrow.", "r²SCAN+U can choose the wrong magnetic order, or give one to a crystal that really has none."], "structure": {"cell": {"a": 7.188, "b": 5.031, "c": 5.207}, "sites": [["Cr", "8d", 0.1048, 0.2497, 0.0355], ["O", "4c", 0, 0.5524, 0.25], ["O", "8d", 0.152, 0.1083, 0.3952]], "relaxed_in": "r²SCAN+U (U = 1 eV on Cr)", "starting_structure": "a calculated one from the Alexandria database"}, "values": {"is_altermagnet": false, "largest_spin_moment_within_a_sphere_μB": 2.38, "best_other_order_less_best_altermagnet_meV_per_magnetic_atom": -14}, "measured": ["Measured on Cr2O3 (R-3c): ordered moment 2.76 μB (for Cr, extrapolated to 0 K).", "Measured on Cr2O3 (R-3c): ordered moment 2.48 μB (for Cr, by spherical neutron polarimetry)."], "ground_state": {"method": "r²SCAN+U", "program": "dft", "energy_above_hull_meV_per_atom": 50, "magnetic_order": "antiferromagnetic"}, "notes_on_the_results": {"notes": ["In the calculated order, spins are opposed in all of the Cr–Cr pairs at 2.69 Å and in all at 2.96 Å. The real crystal's pattern can be another.", "It isn't an altermagnet, since an inversion takes one spin's atoms to the other's, which makes the two spins' bands the same at every k-point. Of the orders that were searched, the best altermagnet lies 14 meV per Cr higher. That compares the best order of each sort on the structure and k-points of the search's rougher runs, and so leaves out what each gains by relaxing.", "The remaining notes are on the crystal's structure and ground state.", "The crystal lies 50 meV per atom above another structure of this formula, a measured one (COD 9015000) in space group R-3c."]}}